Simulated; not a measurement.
{"formula": "CaBi5", "space_group": "Cmmm", "property": "plasma frequency and Fermi velocity", "method": {"name": "r²SCAN+rVV10", "program": "The DFT code and BoltzTraP2 26.3.1", "known_error": "In our tests on 28 metals, its plasma frequencies missed the measured ones by 13% in the median and were mostly too high, most of all in the magnets Fe and FeSn, at 1.7 and 2.6 times the measured."}, "notes": ["BoltzTraP2 interpolated the bands from 3640 irreducible k-points. The sums over the Fermi surface are at 300 K, without spin–orbit coupling. The plasma frequency is Drude's, unscreened. All electrons are taken to have one mean free path λ, which isn't calculated. Correlations that make electrons heavier are left out."], "values": {"plasma_frequency_eV": 5.16, "rms_fermi_velocity_1e5_m_per_s": 8.16, "resistivity_times_mean_free_path_1e-16_ohm_m2": 16.5, "lowest_plasma_frequency_eV": 4.47, "highest_plasma_frequency_eV": 5.75, "resistivity_times_mean_free_path_along_best_axis_1e-16_ohm_m2": 14.5, "resistivity_times_mean_free_path_along_worst_axis_1e-16_ohm_m2": 20.9}, "structure": {"cell": {"a": 4.836, "b": 16.809, "c": 4.552}, "sites": [["Ca", "2a", 0, 0, 0], ["Bi", "2c", 0.5, 0, 0.5], ["Bi", "4i", 0, 0.3518, 0], ["Bi", "4j", 0, 0.18, 0.5]], "relaxed_in": "r²SCAN+rVV10", "starting_structure": "a calculated one from the Alexandria database"}, "ground_state": {"method": "r²SCAN+rVV10", "program": "dft", "energy_above_hull_meV_per_atom": 105, "magnetic_order": "none"}, "notes_on_the_results": {"notes": ["The plasma frequency is 5.75 eV along a, 5.16 along c and 4.47 along b, with a root mean square of 5.16. On their own k-mesh, these sums have 0.47 states per eV and atom at the Fermi level.", "The resistivity times λ is 14.5 × 10⁻¹⁶ Ω m² along a, 15.4 along c and 20.9 along b, with a harmonic mean of 16.5."]}, "run_times": {"this_property": ["r²SCAN+rVV10 single point with band energies, 10 runs (6 atoms, 280 k-points): from 7 s (bands at 204 k-points) to 32 s (bands at 1,820 k-points) on 16 vCPUs (AMD EPYC), summing to 2.6 min.", "BoltzTraP2, band interpolation and Boltzmann transport, 4 runs (6 atoms, 5 bands): from 10 s (84 irreducible k-points) to 18 s (1,330 irreducible k-points) on 4 vCPUs (AMD EPYC), summing to 51 s.", "BoltzTraP2, band interpolation and Boltzmann transport (6 atoms, 6 bands, 3,640 irreducible k-points): 50 s on 32 vCPUs (Intel Xeon).", "Together these used 72 vCPU-minutes."]}}